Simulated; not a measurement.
{"formula": "Sr2CaWO6", "space_group": "Pmmn", "property": "dielectric response", "method": {"name": "r²SCAN perturbation theory, at 0 K", "program": "dft"}, "notes": ["The indices and the reflectance, at normal incidence, hold well below the gap and above the vibrations, and the polarisability is by Clausius and Mossotti's relation. A single permittivity is a mean over directions, and the single index and the reflectance follow from the mean electronic permittivity. The principal indices are listed lowest first, and the birefringence is their spread.", "Tensors have x along a and y in the plane of a and b, and a Born tensor is that of the atom at its site's listed position, with a row for each direction of the field. An element's sites are numbered in the structure's order.", "The listed frequencies are harmonic, at Γ and transverse, with each degenerate set given once, and a negative one is imaginary. Stability away from Γ wasn't calculated.", "The values leave out spin–orbit coupling.", "The remaining notes are on the crystal's structure and ground state.", "A real form can lie above another if it is made at high pressure or temperature. DFT can also misrank two forms, as r²SCAN puts rutile above anatase, and hcp Co above bcc.", "In a wide-gap oxide of Ti, V, Nb, Ta, Mo or W, the gap in r²SCAN is typically 0 to 15% below the measured edge of absorption, by our tests."], "values": {"static_permittivity": null, "electronic_permittivity": 3.94, "ionic_permittivity": null, "refractive_index": 1.99, "principal_refractive_indices": [1.965, 1.989, 2.002], "birefringence": 0.037, "reflectance_below_the_gap": 0.109, "electronic_polarisability_Å3_per_formula_unit": 16.8, "static_permittivity_tensor": null, "electronic_permittivity_tensor": [[4.01, 0, 0], [0, 3.95, 0], [0, 0, 3.86]], "born_charges_e": [{"site": "Sr", "mean": 2.52, "tensor": [[2.62, 0, 0], [0, 2.55, 0.26], [0, 0.1, 2.39]]}, {"site": "Ca", "mean": 3.06, "tensor": [[2.92, 0, 0], [0, 3.03, 0], [0, 0, 3.22]]}, {"site": "W", "mean": 6.97, "tensor": [[7.3, 0, 0], [0, 7.02, 0], [0, 0, 6.57]]}, {"site": "O1", "mean": -2.52, "tensor": [[-1.75, 0, 0], [0, -4.13, 0.18], [0, 0.05, -1.68]]}, {"site": "O2", "mean": -2.48, "tensor": [[-3.04, 0, 1.25], [0, -1.54, 0], [1.32, 0, -2.88]]}, {"site": "O3", "mean": -2.53, "tensor": [[-2.94, 0, -1.15], [0, -1.91, 0], [-1.05, 0, -2.73]]}], "infrared_active_frequencies_cm-1": [-151, 28, 49, 86, 91, 135, 148, 153, 191, 234, 255, 272, 308, 320, 325, 381, 433, 597, 628, 639, 670, 768, 864], "permittivity_that_each_adds": null, "other_optical_frequencies_cm-1": [-168, -159, -129, 24, 40, 61, 66, 76, 92, 93, 95, 97, 105, 129, 165, 175, 180, 194, 247, 269, 278, 353, 366, 371, 391, 411, 414, 449, 586, 595, 644, 668, 669, 874], "highest_polar_longitudinal_frequency_cm-1": 870}, "measured": ["Measured on Sr2CaWO6 (P21/c): highest zone-centre phonon 818 cm⁻¹ (powder, Raman)."], "structure": {"origin_choice": 2, "cell": {"a": 5.78, "b": 8.243, "c": 5.98}, "sites": [["Sr", "4e", 0.25, 0.0115, 0.2105], ["Ca", "2a", 0.25, 0.25, 0.731], ["W", "2b", 0.25, 0.75, 0.7589], ["O", "4e", 0.25, 0.5186, 0.7777], ["O", "4f", 0.5089, 0.25, 0.4519], ["O", "4f", 0.5191, 0.25, 0.0019]], "relaxed_in": "r²SCAN", "starting_structure": "a calculated one from the Materials Project"}, "ground_state": {"method": "r²SCAN", "program": "dft", "energy_above_hull_meV_per_atom": 65, "magnetic_order": "none"}, "notes_on_the_results": {"notes": ["The static permittivity is too unsure to count as a result. A vibration at Γ is imaginary, at 168i cm⁻¹, so in r²SCAN the crystal would distort, unless zero-point motion or heat holds it. The ions' response holds only at a minimum. Moving the atoms along the vibration at 168i cm⁻¹ would lower the space group to P2/c. From the electrons and the real vibrations alone, the static permittivity would be 364 along a, 101 along b and 23.0 along c, with a mean of 163. That leaves out a polar vibration that came out imaginary or at zero, so a real crystal's value may be far higher for a field along that vibration's dipole.", "The lowest optical vibration's kinetic energy is 100% O, and the highest one's 100% O.", "By site, the lowest vibration's kinetic energy is 51% O1, 26% O3 and 23% O2.", "The structure's symmetry forbids piezoelectricity.", "The remaining notes are on the crystal's structure and ground state.", "The crystal's relaxation began in space group Pmm2 with 20 atoms in the primitive cell, and ended within 0.03 Å of the higher symmetry of space group Pmmn.", "The crystal lies 65 meV per atom above another structure of this formula, a measured one (COD 2104688) in space group P2_1/c."], "on_the_method": {"known_error": "In our tests against measurements, in r²SCAN, electronic permittivities under 5, in transition metals' compounds, were typically 10% off (4 crystals)."}}, "run_times": {"this_property": ["r²SCAN DFPT Γ-point phonons, permittivity and Born charges with their ground state (20 atoms, 36 k-points, further k-points of its own for the field's response): 39 s on 16 vCPUs (AMD EPYC)."]}}